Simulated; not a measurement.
{"formula": "RuZnSi4", "space_group": "I4/mcm", "property": "orbital make-up of the electronic states", "method": {"name": "r²SCAN, with Löwdin's projections of the states", "program": "our DFT code", "known_error": "In our tests on 61 crystals, our DFT code and VASP agreed within 0.05 eV on a centre and 1 point on a share nine times in ten, but another choice of orbitals often changes a share by 10 to 60% of itself, and typically moves a centre by 0.1 eV, or by 0.3 for an early metal's d and 0.7 for a metal's p."}, "notes": ["Our DFT code projects the states on free atoms' orbitals, made orthogonal by Löwdin's method, and our own script averages over energy, so counts and shares are approximate.", "A shell's centre is the mean energy of the middle 80% of its filled states, over all its element's atoms, and its marks are the means around their 10% and 90% points. Its count includes its share of the bonds, so a formally empty shell has one too.", "In our tests against measurement (in arXiv:1505.05245 and arXiv:2007.11150), r²SCAN put the d states of Zn and Cd 1.6 to 3.2 eV too high.", "Energies are from the Fermi level, and states are counted down to −12 eV, or −17 for Zn 3d and Si 3p. A shell may have gaps between its marks, so its centre is a mean and needn't be a level. Weight in a distant band can pull a mark far out, and the centre too.", "Densities of states are of both spins, and are converged to about 5%, except beside narrow peaks and in dips. Those at the Fermi level are averaged over about 0.1 eV, so beside a steep edge they take in its tail.", "The rest of the states lies in shells that aren't named, such as most elements' outer s, or in no orbital, as between the atoms. Most metals' empty p shells aren't projected on, so their neighbours' counts and shares take in part of that weight."], "structure": {"cell": {"a": 5.959, "c": 9.765}, "sites": [["Ru", "4a", 0, 0, 0.25], ["Zn", "4c", 0, 0, 0], ["Si", "16l", 0.1429, 0.6429, 0.139]], "relaxed_in": "r²SCAN", "starting_structure": "a calculated one from the Alexandria database"}, "values": {"filled_shells": {"Ru 4d": {"electrons_per_atom": 7.6, "centre_eV": -4.05, "lower_mark_eV": -7.3, "upper_mark_eV": -2.1}, "Zn 3d": {"electrons_per_atom": 9.9, "centre_eV": -8.37, "lower_mark_eV": -8.9, "upper_mark_eV": -7.3}, "Si 3p": {"electrons_per_atom": 2.8, "centre_eV": -4.88, "lower_mark_eV": -10.2, "upper_mark_eV": -1.5}}, "states_at_the_fermi_level_per_eV_per_atom": 0.067, "mean_states_per_eV_per_atom_in_ranges_from_the_fermi_level": {"−1.5 to 0 eV": 0.19, "−0.3 to 0 eV": 0.06, "0 to 0.3 eV": 0.077, "0 to 1.5 eV": 0.33}, "shares_at_the_fermi_level_percent": {"Si 3p": 53, "Ru 4d": 19, "Zn 3d": 1, "the rest": 27}, "states_at_the_fermi_level_per_eV_per_atom_of_its_element": {"Ru 4d": 0.074, "Zn 3d": 0.002, "Si 3p": 0.053}}, "ground_state": {"method": "r²SCAN", "program": "our DFT code", "energy_above_hull_meV_per_atom": 135, "magnetic_order": "none"}, "notes_on_the_results": {"notes": ["Within 1.5 eV of the Fermi level the density of states, per eV and atom and averaged over about 0.1 eV, is highest (0.65) at +1.45 eV. Within 1.5 eV of the Fermi level it is lowest (0.058) at −0.25 eV."]}, "run_times": {"this_property": ["Our DFT code, r²SCAN single point with density of states (12 atoms, 7×7×7 k-mesh, 14×14×14 k-mesh for the density of states): 29 s on 16 vCPUs (Intel Xeon)."]}}